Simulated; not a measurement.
{"formula": "Sc5Ta", "space_group": "Amm2", "property": "plasma frequency and Fermi velocity", "method": {"name": "r²SCAN", "program": "The DFT code and BoltzTraP2 26.3.1", "known_error": "In our tests on 28 metals, its plasma frequencies missed the measured ones by 13% in the median and were mostly too high, most of all in the magnets Fe and FeSn, at 1.7 and 2.6 times the measured."}, "notes": ["BoltzTraP2 interpolated the bands from 275 irreducible k-points. The sums over the Fermi surface are at 300 K, without spin–orbit coupling. The plasma frequency is Drude's, unscreened. All electrons are taken to have one mean free path λ, which isn't calculated. Correlations that make electrons heavier are left out.", "These are the figures of the magnetic order that is given, and can change much with that order."], "caution": "The crystal's structure or ground state is in some doubt; see the notes after the results.", "values": {"plasma_frequency_eV": 2.47, "rms_fermi_velocity_1e5_m_per_s": 2.37, "resistivity_times_mean_free_path_1e-16_ohm_m2": 19.9, "lowest_plasma_frequency_eV": 1.86, "highest_plasma_frequency_eV": 2.85, "resistivity_times_mean_free_path_along_best_axis_1e-16_ohm_m2": 15.2, "resistivity_times_mean_free_path_along_worst_axis_1e-16_ohm_m2": 34.1, "spin_polarisation_of_current_percent": -3}, "structure": {"cell": {"a": 5.128, "b": 3.165, "c": 17.05}, "sites": [["Sc", "2a", 0, 0, 0], ["Sc", "2a", 0, 0, 0.3283], ["Sc", "2a", 0, 0, 0.6571], ["Sc", "2b", 0.5, 0, 0.2145], ["Sc", "2b", 0.5, 0, 0.8986], ["Ta", "2b", 0.5, 0, 0.5554]], "relaxed_in": "r²SCAN", "starting_structure": "a calculated one from the Alexandria database"}, "ground_state": {"method": "r²SCAN", "program": "dft", "energy_above_hull_meV_per_atom": 108, "magnetic_order": "ferromagnetic", "kind_of_order_is_decided_in_this_method": false}, "notes_on_the_results": {"notes": ["The plasma frequency is 2.85 eV along b, 2.60 along a and 1.86 along c, with a root mean square of 2.47.", "The resistivity times λ is 15.2 × 10⁻¹⁶ Ω m² along b, 17.9 along a and 34.1 along c, with a harmonic mean of 19.9.", "The mean plasma frequency is 1.72 eV for the majority spin and 1.78 eV for the minority spin, which add in squares. In these sums the two spins have 0.46 and 0.50 states per eV and atom, with root-mean-square velocities of 2.38 and 2.36 × 10⁵ m/s. With one relaxation time, the current's spin polarisation is 3%, in favour of the minority spin.", "The remaining notes are on the crystal's structure and ground state.", "The magnetic order is undecided, since the lowest states are too close to rank with confidence. DFT often gives a metal weak moments that the real one lacks, so this one's may not be real."]}, "run_times": {"this_property": ["r²SCAN single point with band energies, 3 runs (6 atoms, 864 k-points, spin-polarised): from 44 s (bands at 275 k-points) to 50 s (bands at 320 k-points) on 16 vCPUs (AMD EPYC), summing to 2.3 min.", "BoltzTraP2, band interpolation and Boltzmann transport, 2 runs (6 atoms, 14 bands): 6 s (108 irreducible k-points) and 7 s (275 irreducible k-points) on 4 vCPUs (AMD EPYC).", "Together these used 38 vCPU-minutes."]}}